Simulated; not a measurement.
{"formula": "Rb4Np3PuO12", "space_group": "Fmmm", "property": "refractive index and optical absorption", "method": {"name": "r²SCAN by independent particles, moved to HSE06's gap, without excitons, local fields, phonons or spin–orbit coupling", "program": "dft", "known_error": "In our test on PbTe, whose gap spin–orbit coupling nearly closes, this method falsely made it a solar cell of 28% efficiency."}, "notes": ["Spin–orbit coupling, which is left out, splits a partly filled f shell, and may change the gap and this spectrum markedly.", "The onsets share the error of HSE06's gap. We have no test on such magnets, and in our tests on four magnetic dioxides of actinides HSE06 missed the measured gap by 0.3 eV on average.", "The remaining notes are on the crystal's structure and ground state.", "A partly filled 5f shell has several states in r²SCAN, and a calculation can end in one that is up to 0.1 eV per atom above the lowest, with another gap and another ranking of the magnetic orders. An order of the 5f electrons can distort a crystal far more here than it really does: in our tests it strained a cubic one by 3.5%.", "The ground state's moments on neptunium and plutonium are the spins alone, without the orbital moments that spin–orbit coupling brings. The real moments on neptunium and plutonium, and their order, may be quite different, or they may vanish.", "r²SCAN puts the filled 5f levels of neptunium and plutonium too high and the empty ones too low, so the real gap may be much wider than r²SCAN's, as it was by 1.5 to 2 eV in our tests of three dioxides.", "The ground state's band edges weren't searched for again with spin–orbit coupling, so its gap with that may be too wide. The ground state's two gaps alone don't show whether spin–orbit coupling has inverted the bands.", "With spin–orbit coupling a gap in r²SCAN is usually too narrow, unless the bands are inverted, so it needn't be nearer the real one than the gap without.", "r²SCAN can choose the wrong magnetic order, or give one to a crystal that really has none."], "caution": "Some of these results are doubtful; see the notes after them.", "values": {"refractive_index_at_long_wavelengths": 2.2, "electronic_permittivity": 4.82, "refractive_index_at_589_nm": 2.41, "refractive_index_at_589_nm_by_polarisation": {"along a": 2.26, "along b": 2.46, "along c": 2.49}, "birefringence_at_long_wavelengths": 0.072, "birefringence_at_589_nm": 0.232, "abbe_number": null, "onset_of_direct_absorption_at_1_per_μm_eV": 2.36, "onset_above_band_gap_eV": 0.0, "onset_of_direct_absorption_at_10_per_μm_eV": 2.52, "direct_absorption_at_589_nm_per_μm": 0, "efficiency_of_an_ideal_solar_cell_0.5_μm_thick_by_direct_absorption_percent": 15.3}, "structure": {"cell": {"a": 8.639, "b": 12.206, "c": 12.259}, "sites": [["Rb", "8d", 0.25, 0, 0.25], ["Rb", "8e", 0.25, 0.25, 0], ["Np", "4a", 0, 0, 0], ["Np", "8c", 0, 0.25, 0.25], ["Pu", "4b", 0, 0, 0.5], ["O", "8f", 0.25, 0.25, 0.25], ["O", "8g", 0.2524, 0, 0], ["O", "16m", 0, 0.1314, 0.1308], ["O", "16m", 0, 0.1315, 0.3666]], "relaxed_in": "r²SCAN", "starting_structure": "a calculated one from the Alexandria database"}, "ground_state": {"method": "r²SCAN", "program": "dft", "energy_above_hull_meV_per_atom": 49, "magnetic_order": "antiferromagnetic", "kind_of_order_is_decided_in_this_method": false}, "notes_on_the_results": {"notes": ["Spin–orbit coupling takes much of r²SCAN's gap, so this spectrum, which lacks it, may be far from the real one.", "Every transition is moved up by 1.57 eV, which makes the least direct gap 2.36 eV, as in HSE06. That is also its band gap. The calculated cell, of 40 atoms, is nearly 8 copies of a smaller one, whose bands it folds together, so the least direct gap here may be an indirect gap of that smaller cell.", "The transition across r²SCAN's least direct gap is weak: its Kane energy 2|p|²/m is 0.08 eV, as a mean over polarisations (0.00 along a, 0.12 along b and 0.13 along c). That is summed over the 2 transitions within about 0.03 eV of the lowest. The first transition at that point whose mean Kane energy is 1 eV or more lies 2.34 eV higher.", "Some polarisation reaches 1 per μm at 2.36 eV, and at 2.58 eV all of them do, a spread of 0.22 eV. By axis, it is first reached at 2.58 eV along a, 2.36 eV along b and 2.36 eV along c.", "Up to 9 eV, the mean ε₂, smoothed by 0.1 eV, has peaks of 2.5 at 2.9 eV, 1.7 at 3.7 eV, 3.4 at 4.6 eV and 5.3 at 7.0 eV.", "The mean index rises by 0.3698 from 656 to 486 nm, for an Abbe number of 3.8, which doesn't count, since the crystal absorbs at or near those wavelengths.", "Sunlight (AM1.5G) offers 8.1 mA/cm² above the band gap of 2.36 eV, of which a film 500 nm thick on a mirror, with no reflection at its front, absorbs 8.1. With only the radiative loss of a perfect absorber with that gap, a film's efficiency would be 15.3%. That is as uncertain as the absorption near the edge.", "The shift exceeds the gap that it corrects, so the strength of the absorption near the edge is uncertain. Where that absorption is strong, the index is uncertain too, even at long wavelengths. In a magnet one shift for all transitions is crude, and those within an ion's own shell, which colour many such crystals, are missing. With Np and Pu, spin–orbit coupling could lower the edge by anything from almost nothing to about 1.2 eV, and no value from this spectrum is corrected for that. If p, d or f levels of Np and Pu form a band edge, spin–orbit coupling mixes them, which can brighten a weak or forbidden transition, though not one that parity forbids, and can shrink the spread between polarisations. r²SCAN misplaces the f levels of Np and Pu, so the transitions from or to them are unreliable.", "The remaining notes are on the crystal's structure and ground state.", "The crystal's structure is within 0.1 Å of space group I4/mmm.", "The crystal's relaxation began in space group Im-3m with 20 atoms in the primitive cell, and didn't keep that symmetry.", "The magnetic order is undecided, since the states that were compared may fill their orbitals differently.", "Against the structure on which the magnetic orders were first compared, the lowest one's relaxation shifts atoms by up to 0.11 Å."]}, "run_times": {"this_property": ["HSE06 single point with band energies, with its SCF unconverged (40 atoms, 18 k-points, bands at 6 k-points, spin-polarised): 3.1 min on 32 vCPUs (Intel Xeon).", "HSE06 single point with band energies, 2 runs (40 atoms, 18 k-points, bands at 6 k-points, spin-polarised): 37 to 47 min each on 32 vCPUs (Intel Xeon).", "PBEsol+U single point, 2 runs (40 atoms, 4 k-points, spin-polarised): 62 s to 2.6 min each on 4 vCPUs (Intel Xeon).", "PBEsol+U search for the lowest filling of the orbitals (40 atoms, 4 k-points, spin-polarised, light settings): 11 min on 4 vCPUs (Intel Xeon).", "r²SCAN single point with independent-particle optics, 2 runs (40 atoms, 54 k-points, spin-polarised): 2.3 min (1 k-point for the optics, 149 empty bands) and 2.4 h (228 empty bands, k·p interpolation between the k-points) on 16 vCPUs.", "Together these used 87 vCPU-hours."]}}